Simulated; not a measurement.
{"formula": "CaLaPt", "space_group": "Amm2", "property": "plasma frequency and Fermi velocity", "method": {"name": "r²SCAN", "program": "The DFT code and BoltzTraP2 26.3.1", "known_error": "In our tests on 28 metals, its plasma frequencies missed the measured ones by 13% in the median and were mostly too high, most of all in the magnets Fe and FeSn, at 1.7 and 2.6 times the measured."}, "notes": ["BoltzTraP2 interpolated the bands from 342 irreducible k-points. The sums over the Fermi surface are at 300 K, without spin–orbit coupling. The plasma frequency is Drude's, unscreened. All electrons are taken to have one mean free path λ, which isn't calculated. Correlations that make electrons heavier are left out."], "caution": "The crystal's structure or ground state is in some doubt; see the notes after the results.", "structure": {"cell": {"a": 4.415, "b": 3.843, "c": 11.106}, "sites": [["Ca", "2a", 0, 0, 0], ["La", "2b", 0.5, 0, 0.2587], ["Pt", "2a", 0, 0, 0.727]], "relaxed_in": "r²SCAN", "starting_structure": "a calculated one from the Alexandria database"}, "values": {"plasma_frequency_eV": 3.68, "rms_fermi_velocity_1e5_m_per_s": 4.55, "resistivity_times_mean_free_path_1e-16_ohm_m2": 18.2, "lowest_plasma_frequency_eV": 2.6, "highest_plasma_frequency_eV": 4.24, "resistivity_times_mean_free_path_along_best_axis_1e-16_ohm_m2": 13.8, "resistivity_times_mean_free_path_along_worst_axis_1e-16_ohm_m2": 33.6}, "ground_state": {"method": "r²SCAN", "program": "dft", "energy_above_hull_meV_per_atom": 71, "magnetic_order": "none"}, "notes_on_the_results": {"notes": ["The plasma frequency is 4.24 eV along a, 3.98 along b and 2.60 along c, with a root mean square of 3.68. On their own k-mesh, these sums have 0.78 states per eV and atom at the Fermi level.", "The resistivity times λ is 13.8 × 10⁻¹⁶ Ω m² along a, 15.9 along b and 33.6 along c, with a harmonic mean of 18.2.", "The remaining notes are on the crystal's structure and ground state.", "Another structure of this formula, one from Alexandria in space group P4/mmm, lies 63 meV per atom below the crystal."]}, "run_times": {"this_property": ["r²SCAN single point with band energies, 3 runs (3 atoms, 480 k-points): from 24 s (bands at 136 k-points) to 38 s (bands at 320 k-points) on 4 vCPUs (Intel Xeon), summing to 92 s.", "BoltzTraP2, band interpolation and Boltzmann transport, 2 runs (3 atoms, 4 bands): 4 s (136 irreducible k-points) and 4 s (342 irreducible k-points) on 4 vCPUs (AMD EPYC).", "Together these used 6.7 vCPU-minutes."]}}